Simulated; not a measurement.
{"formula": "KBeVSe3", "space_group": "Cmcm", "property": "magnetic ground state among collinear orders", "method": {"name": "r²SCAN", "program": "dft", "known_error": "On insulators without a U in our tests, it told rightly whether a magnet has a net moment or is an antiferromagnet in 124 of 135, missed measured ordered moments by 0.4 μB on average, and gave an order to 9 of 22 that really have none. Its competing phases and elements may have used any of our builds. Put on one zero, their energies agreed within 0.13 meV per atom in nine of ten, but about one magnetic run in fifty ended in another state."}, "notes": ["The moments are spins alone, and a site's is that within a sphere whose radius is about 0.4 of its atom's shortest bond.", "A label such as Se2 counts that element's sites, in the structure's order."], "caution": "Some of these results are doubtful; see the notes after them.", "structure": {"cell": {"a": 3.7, "b": 14.665, "c": 10.001}, "sites": [["K", "4c", 0, 0.2562, 0.25], ["Be", "4c", 0, 0.5332, 0.25], ["V", "4a", 0, 0, 0], ["Se", "4c", 0, 0.9415, 0.25], ["Se", "8f", 0, 0.3849, 0.5617]], "relaxed_in": "r²SCAN", "starting_structure": "a calculated one from the Open Quantum Materials Database"}, "values": {"magnetic_order": "antiferromagnetic", "kind_of_order_is_decided_in_this_method": false, "net_moment_μB_per_formula_unit": 0.0, "site_moments_μB": {"V": [1.85, -1.85], "Se2": [0.04, -0.04]}, "list_of_orders": [{"order": "the ground state's order (spins opposed in none of the V–V pairs at 3.70 Å, all at 5.00 Å and none at 7.56 Å)", "energy_meV_per_magnetic_atom": -8.9}, {"order": "spins opposed in none of the V–V pairs at 3.70 Å, all at 5.00 Å and all at 7.56 Å", "energy_meV_per_magnetic_atom": -8.7}, {"order": "spins opposed in none of the V–V pairs at 3.70 Å, half at 5.00 Å and none at 7.56 Å", "energy_meV_per_magnetic_atom": -4.0}, {"order": "spins opposed in none of the V–V pairs at 3.70 Å, half at 5.00 Å and all at 7.56 Å", "energy_meV_per_magnetic_atom": -3.3}, {"order": "parallel spins", "energy_meV_per_magnetic_atom": 0}]}, "ground_state": {"method": "r²SCAN", "program": "dft", "energy_above_hull_meV_per_atom": 16}, "notes_on_the_results": {"notes": ["By their coarse meshes of k-points, the list's energies can be several meV off.", "The magnetic order is undecided, since the lowest states are too close to rank with confidence. One of them has a net moment of 2.0 μB per formula unit, and the values are for another. Spins are parallel out to 3.70 Å, and opposed in all of the V–V pairs at 5.00 Å and in all at 6.22 Å. The spins form alternating (001) layers, 5.0 Å apart. The pairs that Se bridges at over 140° are V–Se–V at 5.00 Å (142°), all opposed.", "This is the lowest state found from 11 collinear starts. The list's distances and energies, per V, are from rougher runs with fewer k-points, on the structure relaxed from parallel spins. With the full k-points, and relaxed only where that promised a gain, this state lies 0.2 meV per V below parallel spins. Relaxing this order promised next to no gain, so its structure is the one to which the parallel start relaxed. The gap depends on the order: in r²SCAN and on the same k-points, another state, with a net moment of 2.0 μB per formula unit, has a gap that is 0.17 eV narrower. The list leaves out further states, from −3.3 up. In the list, the state at 0 is a metal.", "Without a U, the gap in r²SCAN of a compound with moments on an open d shell can be several times too narrow."]}}